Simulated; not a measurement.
{"formula": "ZrI3", "space_group": "P6_3/mcm", "property": "orbital make-up of the electronic states", "method": {"name": "r²SCAN+rVV10, with Löwdin's projections of the states", "program": "our DFT code", "known_error": "In our tests on 61 crystals, our DFT code and VASP agreed within 0.05 eV on a centre and 1 point on a share nine times in ten, but another choice of orbitals often changes a share by 10 to 60% of itself, and typically moves a centre by 0.1 eV, or by 0.3 for an early metal's d and 0.7 for a metal's p."}, "notes": ["Our DFT code projects the states on free atoms' orbitals, made orthogonal by Löwdin's method, and our own script averages over energy, so counts and shares are approximate.", "A shell's centre is the mean energy of the middle 80% of its filled states, over all its element's atoms, and its marks are the means around their 10% and 90% points. Its count includes its share of the bonds, so a formally empty shell has one too.", "Energies are from the Fermi level, and states are counted down to −17 eV. A shell may have gaps between its marks, so its centre is a mean and needn't be a level. Weight in a distant band can pull a mark far out, and the centre too.", "Densities of states are of both spins, and are converged to about 5%, except beside narrow peaks and in dips. Those at the Fermi level are averaged over about 0.1 eV, so beside a steep edge they take in its tail.", "The rest of the states lies in shells that aren't named, such as most elements' outer s, or in no orbital, as between the atoms. Most metals' empty p shells aren't projected on, so their neighbours' counts and shares take in part of that weight.", "These states are calculated without spin–orbit coupling, which would split I 5p."], "values": {"filled_shells": {"Zr 4d": {"electrons_per_atom": 2.9, "centre_eV": null, "lower_mark_eV": null, "upper_mark_eV": -0.8}, "I 5p": {"electrons_per_atom": 5.2, "centre_eV": -4.09, "lower_mark_eV": -5.5, "upper_mark_eV": -2.7}}, "states_at_the_fermi_level_per_eV_per_atom": 0.35, "mean_states_per_eV_per_atom_in_ranges_from_the_fermi_level": {"−1.5 to 0 eV": 0.13, "−0.3 to 0 eV": 0.13, "0 to 0.3 eV": 0.7, "0 to 1.5 eV": 0.76}, "shares_at_the_fermi_level_percent": {"Zr 4d": 75, "I 5p": 19, "the rest": 5}, "states_at_the_fermi_level_per_eV_per_atom_of_its_element": {"Zr 4d": 1.05, "I 5p": 0.09}}, "structure": {"cell": {"a": 7.32, "c": 6.521}, "sites": [["Zr", "2b", 0, 0, 0], ["I", "6g", 0.3295, 0, 0.25]], "relaxed_in": "r²SCAN+rVV10", "starting_structure": "a calculated one from the Materials Project"}, "ground_state": {"method": "r²SCAN+rVV10", "program": "our DFT code", "energy_above_hull_meV_per_atom": 0, "magnetic_order": "none"}, "notes_on_the_results": {"notes": ["Part of Zr 4d lies far down, among the s bands, which pull its lower mark down to −8.5 eV, and can pull its centre too, which comes out at −3.79 eV, so neither is given as a value.", "Within 1.5 eV of the Fermi level the density of states, per eV and atom and averaged over about 0.1 eV, is highest (1.98) at +0.45 eV. It stays above half of that from +0.33 to +0.62 eV. Within 1.5 eV of the Fermi level it is lowest (0.091) at +1.15 eV."]}, "run_times": {"this_property": ["Our DFT code, r²SCAN+rVV10 single point with density of states (8 atoms, 6×6×6 k-mesh, 1,210-point k-mesh for the density of states): 17 s on 16 vCPUs (AMD EPYC)."]}}